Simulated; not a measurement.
{"formula": "Ca2OsH6", "space_group": "Fm-3m", "property": "electric field gradients and quadrupole couplings", "method": {"name": "r²SCAN", "program": "dft", "known_error": "In our tests on 74 crystals, 83 quadrupole couplings of various elements lay typically 10% from the measured ones, and within 25% four times in five, though small ones can be far off."}, "notes": ["The gradients are for atoms at rest. Vzz is the tensor's principal value of largest size. A coupling is the size of eQVzz/h, for the isotope's tabulated quadrupole moment Q (Stone, IAEA, INDC(NDS)-0833, 2021).", "Spin–orbit coupling is left out, which can move the gradients at and beside Os. In our tests it moved some heavy elements' by next to nothing, and Bi's in Bi₂Se₃ by over half.", "Our tests had no ²H.", "The remaining notes are on the crystal's structure and ground state.", "The gap in r²SCAN is typically 20 to 30% too narrow, by our tests.", "With spin–orbit coupling a gap in r²SCAN is usually too narrow, so it needn't be nearer the real one than the gap without."], "structure": {"cell": {"a": 7.212}, "sites": [["Ca", "8c", 0.25, 0.25, 0.25], ["Os", "4a", 0, 0, 0], ["H", "24e", 0.2375, 0, 0]], "relaxed_in": "r²SCAN", "starting_structure": "a calculated one from the Materials Project"}, "values": {"sites": {"Ca": {"Vzz_1e21_V_per_m2": 0.0}, "Os": {"Vzz_1e21_V_per_m2": 0.0}, "H": {"Vzz_1e21_V_per_m2": 1.03, "asymmetry": 0.0, "Vzz_axis": "along ⟨100⟩ (towards a neighbouring Os)", "isotope": "2H", "quadrupole_coupling_size_MHz": 0.071, "highest_NQR_line_MHz": 0.053}}}, "ground_state": {"method": "r²SCAN", "program": "dft", "energy_above_hull_meV_per_atom": 0, "magnetic_order": "none"}, "notes_on_the_results": {"notes": ["Among the atoms of H, Vzz lies along 3 different directions."]}, "run_times": {"this_property": ["r²SCAN single point with electric field gradients (9 atoms, 432 k-points): 5 s on 4 vCPUs (Intel Xeon)."]}}